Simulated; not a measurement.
{"formula": "C10H12BrNO2", "space_group": "P2_1", "property": "electric field gradients and quadrupole couplings", "method": {"name": "r²SCAN+rVV10", "program": "dft", "known_error": "In our tests on 74 crystals, 83 quadrupole couplings of various elements lay typically 10% from the measured ones, and within 25% four times in five, though small ones can be far off."}, "notes": ["The gradients are for atoms at rest. Vzz is the tensor's principal value of largest size. A coupling is the size of eQVzz/h, for the isotope's tabulated quadrupole moment Q (Stone, IAEA, INDC(NDS)-0833, 2021). A site's number counts its element's sites in the structure's order.", "Our tests had no ²H, and no ¹⁴N in a molecule. Where water or a CH₃, NH₃ or NH₄ group turns, a measured coupling is an average, and can be far smaller.", "The remaining notes are on the crystal's structure and ground state.", "In a crystal of molecules, the gap in r²SCAN+rVV10 was typically 35 to 45% narrower than by G₀W₀ in our tests."], "caution": "Some of these results are doubtful; see the notes after them.", "structure": {"cell": {"a": 4.716, "b": 9.197, "c": 11.538, "beta": 96.3}, "sites": [["C", "2a", 0.0117, -0.0102, 0.48], ["C", "2a", 0.0731, 0.0809, 0.3899], ["C", "2a", 0.1707, 0, 0.5881], ["C", "2a", 0.1598, 0.7164, 0.1317], ["C", "2a", 0.292, 0.1815, 0.4065], ["C", "2a", 0.2829, 0.729, 0.2577], ["C", "2a", 0.3347, 0.3257, 0.0863], ["C", "2a", 0.3903, 0.1023, 0.6065], ["C", "2a", 0.4513, 0.1924, 0.5151], ["C", "2a", 0.4511, 0.8413, 1.0002], ["H", "2a", 0.0182, 0.8091, 0.1136], ["H", "2a", 0.0338, 0.617, 0.1181], ["H", "2a", 0.1608, 0.4122, 0.5337], ["H", "2a", 0.1238, 0.9304, 0.6596], ["H", "2a", 0.1084, 0.7288, 0.3131], ["H", "2a", 0.1452, 0.3897, 0.0569], ["H", "2a", 0.2726, 0.2133, 0.0991], ["H", "2a", 0.3404, 0.2519, 0.3361], ["H", "2a", 0.4055, 0.8298, 0.2726], ["H", "2a", 0.3786, 0.7716, 0.4732], ["H", "2a", 0.4271, 0.3729, 0.1687], ["H", "2a", 0.4678, 0.6228, 0.0298], ["O", "2a", 0.3517, 0.9623, 0.0222], ["O", "2a", 0.4668, 0.6069, 0.2851], ["N", "2a", 0.3727, 0.7184, 0.0503], ["Br", "2a", 0.1527, 0.5679, 0.7568]], "relaxed_in": "r²SCAN+rVV10", "starting_structure": "a measured one from the Crystallography Open Database"}, "values": {"sites": {"C1": {"Vzz_1e21_V_per_m2": 2.76, "asymmetry": 0.19}, "C2": {"Vzz_1e21_V_per_m2": -3.14, "asymmetry": 0.94}, "C3": {"Vzz_1e21_V_per_m2": 2.02, "asymmetry": 0.22}, "C4": {"Vzz_1e21_V_per_m2": 2.84, "asymmetry": 0.46}, "C5": {"Vzz_1e21_V_per_m2": 2.64, "asymmetry": 0.11}, "C6": {"Vzz_1e21_V_per_m2": 4.44, "asymmetry": 0.07}, "C7": {"Vzz_1e21_V_per_m2": 0.87, "asymmetry": 0.56}, "C8": {"Vzz_1e21_V_per_m2": -3.44, "asymmetry": 0.13}, "C9": {"Vzz_1e21_V_per_m2": 2.01, "asymmetry": 0.17}, "C10": {"Vzz_1e21_V_per_m2": 3.76, "asymmetry": 0.41}, "H1": {"Vzz_1e21_V_per_m2": 2.73, "asymmetry": 0.07, "isotope": "2H", "quadrupole_coupling_size_MHz": 0.189, "highest_NQR_line_MHz": 0.145}, "H2": {"Vzz_1e21_V_per_m2": 2.68, "asymmetry": 0.07, "isotope": "2H", "quadrupole_coupling_size_MHz": 0.185, "highest_NQR_line_MHz": 0.142}, "H3": {"Vzz_1e21_V_per_m2": 2.86, "asymmetry": 0.06, "isotope": "2H", "quadrupole_coupling_size_MHz": 0.198, "highest_NQR_line_MHz": 0.152}, "H4": {"Vzz_1e21_V_per_m2": 2.87, "asymmetry": 0.07, "isotope": "2H", "quadrupole_coupling_size_MHz": 0.198, "highest_NQR_line_MHz": 0.152}, "H5": {"Vzz_1e21_V_per_m2": 2.62, "asymmetry": 0.06, "isotope": "2H", "quadrupole_coupling_size_MHz": 0.181, "highest_NQR_line_MHz": 0.139}, "H6": {"Vzz_1e21_V_per_m2": 2.71, "asymmetry": 0.02, "isotope": "2H", "quadrupole_coupling_size_MHz": 0.188, "highest_NQR_line_MHz": 0.142}, "H7": {"Vzz_1e21_V_per_m2": 2.73, "asymmetry": 0.04, "isotope": "2H", "quadrupole_coupling_size_MHz": 0.189, "highest_NQR_line_MHz": 0.143}, "H8": {"Vzz_1e21_V_per_m2": 2.9, "asymmetry": 0.07, "isotope": "2H", "quadrupole_coupling_size_MHz": 0.2, "highest_NQR_line_MHz": 0.153}, "H9": {"Vzz_1e21_V_per_m2": 2.59, "asymmetry": 0.07, "isotope": "2H", "quadrupole_coupling_size_MHz": 0.179, "highest_NQR_line_MHz": 0.137}, "H10": {"Vzz_1e21_V_per_m2": 2.88, "asymmetry": 0.09, "isotope": "2H", "quadrupole_coupling_size_MHz": 0.199, "highest_NQR_line_MHz": 0.153}, "H11": {"Vzz_1e21_V_per_m2": 2.79, "asymmetry": 0.04, "isotope": "2H", "quadrupole_coupling_size_MHz": 0.193, "highest_NQR_line_MHz": 0.147}, "H12": {"Vzz_1e21_V_per_m2": 2.8, "asymmetry": 0.23, "isotope": "2H", "quadrupole_coupling_size_MHz": 0.193, "highest_NQR_line_MHz": 0.156}, "O1": {"Vzz_1e21_V_per_m2": -13.6, "asymmetry": 0.44, "isotope": "17O", "quadrupole_coupling_size_MHz": 8.44, "highest_NQR_line_MHz": 2.45}, "O2": {"Vzz_1e21_V_per_m2": 17.0, "asymmetry": 0.73, "isotope": "17O", "quadrupole_coupling_size_MHz": 10.5, "highest_NQR_line_MHz": 2.91}, "N": {"Vzz_1e21_V_per_m2": -6.77, "asymmetry": 0.45, "isotope": "14N", "quadrupole_coupling_size_MHz": 3.34, "highest_NQR_line_MHz": 2.89}, "Br": {"Vzz_1e21_V_per_m2": 74.3, "asymmetry": 0.08, "Vzz_axis": "towards a neighbouring C", "isotope": "79Br", "quadrupole_coupling_size_MHz": 555, "highest_NQR_line_MHz": 278}}}, "ground_state": {"method": "r²SCAN+rVV10", "program": "dft", "energy_above_hull_meV_per_atom": 217, "magnetic_order": "none"}, "notes_on_the_results": {"notes": ["Among the atoms of Br, Vzz lies along 2 different directions.", "By Löwdin's projections, Br's p orbital along the axis of Vzz holds 1.20 electrons, and the two across it 1.94 each on average. These counts move charge from anions to cations, so they compare only between sites with like neighbours, and to about 0.03 electron. In our tests such counts followed large changes of a gradient, but not always those of about 10%.", "Where the asymmetry is near 1, Vzz's sign and axis say little.", "The remaining notes are on the crystal's structure and ground state.", "Its volume ends 8% smaller than in the measured structure from which it began. The calculation leaves out thermal and zero-point expansion."]}, "run_times": {"this_property": ["r²SCAN+rVV10 single point with electric field gradients (52 atoms, 84 k-points): 26 s on 16 vCPUs (AMD EPYC).", "r²SCAN+rVV10 single point (52 atoms, 84 k-points): 45 s on 16 vCPUs (AMD EPYC).", "Together these used 19 vCPU-minutes."]}}